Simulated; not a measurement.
{"formula": "Ca2InNbO6", "space_group": "P2_1/c", "property": "the electronic and static permittivities, Born charges and optical vibrations at Γ", "method": {"name": "the dielectric response, starting from the crystal as relaxed in r²SCAN", "program": "our DFT code", "run_in": "r²SCAN", "as_run": ["Our DFT code calculated the response to a field and the vibrations at Γ by perturbation theory in r²SCAN, for the relaxed crystal."], "by_quantity": ["birefringence: r²SCAN, of the electrons alone, at long wavelengths; in size", "refractive index: r²SCAN, of the electrons alone, at long wavelengths"], "in_general": "Perturbation theory gives the electronic permittivity and, except in most magnets, the Born charges. Where it can't take the ground state's functional, another stands in. Harmonic vibrations give the ions' part. Against measurements, r²SCAN's electronic permittivity was typically 5% off (HSE06's 2%), at worst 31% high or 66% low, and the top frequency 3%. Across 120 crystals, r²SCAN's static permittivity was typically 4% off below 20, and 21% above. Our DFT code gives the electrons' response and force constants. A repeat uses VASP. Our own scripts take slopes where runs give only forces or Berry phases, impose symmetry and sum rules, find the modes, and apply Gonze and Lee's formulas."}, "notes": ["Our DFT code calculated the response to a field and the vibrations at Γ by perturbation theory in r²SCAN, for the relaxed crystal."], "structure": {"cell": {"a": 5.512, "b": 5.722, "c": 9.659, "beta": 124.95}, "sites": [["Ca", "4e", 0.262, -0.0552, 0.7474], ["In", "2a", 0, 0, 0], ["Nb", "2d", 0.5, 0, 0.5], ["O", "4e", 0.1549, -0.0406, 0.2609], ["O", "4e", 0.2596, 0.1897, 0.5516], ["O", "4e", 0.3741, 0.7122, 0.5597]], "relaxed_in": "r²SCAN", "starting_structure": "a measured one from the Crystallography Open Database"}, "values": {"electronic_permittivity": 4.39, "static_permittivity": 26.8, "refractive_index": 2.094, "birefringence": 0.027, "lowest_optical_vibration_at_Γ_in_cm⁻¹": 96, "highest_vibration_at_Γ_without_the_longitudinal_shift_in_cm⁻¹": 774, "highest_vibration_at_Γ_with_the_longitudinal_shift_in_cm⁻¹": 774}, "notes_on_the_results": {"notes": ["Electronic permittivity ε∞, with the ions held: 4.43 along b, and from 4.32 to 4.41 in the plane of a and c, with a mean of 4.39. Well below the gap and above the vibrations, the mean gives a refractive index of 2.094, and the birefringence is 0.027.", "Born charges in e, as means over directions: Ca +2.43 (principal values +2.25, +2.38 and +2.65), In +3.95, Nb +6.71, O1 −2.58 (principal values −4.07, −2.00 and −1.68), O2 −2.57 (principal values −4.07, −1.89 and −1.76), O3 −2.60 (principal values −4.22, −1.82 and −1.76).", "Static permittivity, with the ions free and the cell held: 23.0 along b, and from 22.7 to 34.6 in the plane of a and c, with a mean of 26.8. Of the 22.4 that the ions add to the mean, 3.57 comes from the vibration at 104 cm⁻¹ (kinetic energy 39% O, 37% In and 18% Nb), 2.90 from that at 201 cm⁻¹ (50% O, 36% In and 12% Nb) and 2.28 from that at 145 cm⁻¹ (36% Ca, 34% In and 24% O). The polar vibrations' mean frequency, weighted by what each adds and taken over inverse squares, is 171 cm⁻¹.", "Optical vibrations at Γ, without the longitudinal shift, run from 96 to 774 cm⁻¹, and number 57. The lowest one's kinetic energy is 30% Nb, 29% O, 27% In and 14% Ca, and the highest one's 100% O. With the field that a long polar wave brings, the polar vibrations reach 736 cm⁻¹ at most, so the highest frequency is still the 774 of one that isn't polar."]}, "run_times": {"this_calculation": ["Our DFT code, r²SCAN DFPT Γ-point phonons, permittivity and Born charges with their ground state (20 atoms, 36 k-points, 144-point k-mesh for the field's response in a reduced basis): 5.7 min on 16 vCPUs (AMD EPYC)."]}}